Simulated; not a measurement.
{"formula": "Pu2RhCu3", "space_group": "R-3m", "property": "plasma frequency and Fermi velocity", "method": {"name": "r²SCAN", "program": "The DFT code and BoltzTraP2 26.3.1", "known_error": "In our tests on 28 metals, its plasma frequencies missed the measured ones by 13% in the median and were mostly too high, most of all in the magnets Fe and FeSn, at 1.7 and 2.6 times the measured."}, "notes": ["BoltzTraP2 interpolated the bands from 303 irreducible k-points. The sums over the Fermi surface are at 300 K, without spin–orbit coupling, averaged over magnetic domains. The plasma frequency is Drude's, unscreened. All electrons are taken to have one mean free path λ, which isn't calculated. Correlations that make electrons heavier are left out.", "In reality an actinide's 5f bands are much changed by spin–orbit coupling and by correlation, which are left out, so these figures are only a rough guide wherever those bands reach the Fermi level.", "These are the figures of the magnetic order that is given, and can change much with that order.", "The remaining notes are on the crystal's structure and ground state.", "One compound that might be among its lowest competing phases, Pu₃₁Rh₂₀ (space group I4/mcm, with 102 atoms in its primitive cell), went uncalculated, so the energy above the hull may be too low.", "A partly filled 5f shell has several states in r²SCAN, and a calculation can end in one that is up to 0.1 eV per atom above the lowest, with another gap and another ranking of the magnetic orders. In our tests, r²SCAN's volumes for metals with moments on plutonium ran from 6% too small to 10% too large.", "The ground state's moments on plutonium are the spins alone, without the orbital moments that spin–orbit coupling brings. The real moments on plutonium, and their order, may be quite different, and in many such metals they vanish.", "DFT can miss strong correlation in the 5f bands of plutonium, so the real states at the Fermi level may be quite different.", "r²SCAN can give a metal moments that are too large, or that the real one lacks, and can choose the wrong order."], "caution": "The crystal's structure or ground state is in some doubt; see the notes after the results.", "structure": {"cell": {"a": 5.093, "c": 13.361}, "sites": [["Pu", "6c", 0, 0, 0.3735], ["Rh", "3a", 0, 0, 0], ["Cu", "9d", 0.5, 0, 0.5]], "relaxed_in": "r²SCAN", "starting_structure": "a calculated one from the Alexandria database"}, "values": {"plasma_frequency_eV": 2.3, "rms_fermi_velocity_1e5_m_per_s": 2.07, "resistivity_times_mean_free_path_1e-16_ohm_m2": 21.5, "lowest_plasma_frequency_eV": 2.03, "highest_plasma_frequency_eV": 2.43, "resistivity_times_mean_free_path_along_best_axis_1e-16_ohm_m2": 19.8, "resistivity_times_mean_free_path_along_worst_axis_1e-16_ohm_m2": 26.3}, "ground_state": {"method": "r²SCAN", "program": "dft", "energy_above_hull_meV_per_atom": 7, "magnetic_order": "antiferromagnetic"}, "notes_on_the_results": {"notes": ["The plasma frequency is 2.43 eV in the ab plane and 2.03 along c, with a root mean square of 2.30. On their own k-mesh, these sums have 0.79 states per eV and atom at the Fermi level.", "The resistivity times λ is 19.8 × 10⁻¹⁶ Ω m² in the ab plane and 26.3 along c, with a harmonic mean of 21.5.", "The remaining notes are on the crystal's structure and ground state.", "Spin–orbit coupling takes the ground state's density of states at the Fermi level from 0.81 to 1.02 per eV per atom. So large a change may come from a sharp peak, and is then unreliable."]}, "run_times": {"this_property": ["r²SCAN single point with band energies, 3 runs (12 atoms, 450 k-points, spin-polarised): from 1.8 min (bands at 108 k-points) to 6.0 min (bands at 303 k-points) on 16 vCPUs (Intel Xeon), summing to 11 min.", "BoltzTraP2, band interpolation and Boltzmann transport, 2 runs (12 atoms, 22 bands): 7 s (108 irreducible k-points) and 8 s (303 irreducible k-points) on 4 vCPUs (AMD EPYC).", "Together these used 2.9 vCPU-hours."]}}